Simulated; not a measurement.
{"material": "amorphous Ni₅₀Y₅₀", "nominal_atomic_percent": {"Ni": 50.0, "Y": 50.0}, "how_its_cells_were_made": "The learned potential PET-MAD-S 1.6 cooled 6 melts of about 100 atoms (starting temperature 1600 to 1900 K) at 13 to 15 K/ps, with its pressure corrected to DFT's, to 45% of their starting temperature, and then to 300 K in a few ps. VASP, in r²SCAN at one k-point, without spin, then relaxed each glass's atoms and volume at 0 K. So fast a quench leaves more disorder than a real glass has, and the composition may really crystallise or unmix.", "cells": 6, "density": {"method": "The volume that VASP's r²SCAN gave after the learned potential's quench.", "known_error": "Against 31 measured amorphous metals it was 3% high on average, and its root-mean-square error in a change was 9%.", "g_per_cm3": 6.03}, "resistivity": {"method": "Calculated by the Kubo–Greenwood formula, in r²SCAN without spin, by our plane-wave PAW DFT code, at 500 eV on a shifted 3×3×3 mesh. The formula's delta function is broadened to a half-width of 0.1 eV at 1/e of its height. The cells' conductivities are averaged over the axes and then over the cells. The structure is VASP's relaxed one, with no thermal motion, so the temperature enters only by the Fermi function. Spin–orbit coupling, localisation beyond the cell, and a real sample's impurities, voids and surfaces are left out.", "known_error": "It narrowly missed our bar on 93 measured amorphous metals with under 40% of Mn, Fe and Co. It was about 10% low on average, and the root-mean-square error of the logarithm was 26% (32% among films), against 53% for one constant. By a split made afterwards, the 71 that are based on transition metals give 21% against 28%, with 83% of clearly different pairs in the right order, where our bar is 85%. All ten that measure over 300 µΩ cm came out at 0.4 to 0.7 of that. Only one of the 93 held nitrogen, and none was a boride or phosphide of an early transition metal.", "numerical_tests": "In tests on other cells, a 4×4×4 mesh moved seven resistivities by −2 to +7%. In PBEsol, 200 atoms moved three glasses' by about 1%, and raised a better conductor's by 19%. Our own sum on VASP's matrix elements agreed within 3% in three cells, in r²SCAN and PBEsol.", "at_300_k_microohm_cm": 189.0, "its_standard_error_over_the_cells": 3.0, "by_cell_microohm_cm": {"1": 197.0, "2": 188.0, "3": 192.0, "4": 198.0, "5": 186.0, "6": 177.0}, "at_other_broadenings_microohm_cm": {"0.05 eV": 193.0, "0.2 eV": 187.0, "0.4 eV": 188.0}, "notes_on_the_results": {"cautions": ["Among the checked alloys that were calculated at 100 to 200 µΩ cm, one constant did as well as this method (22%), so a small difference from another such alloy may not be real."]}}, "thermal_conductivity": {"method": "The electrons' part is from the same Kubo–Greenwood sums, in r²SCAN without spin, by our plane-wave PAW DFT code. The vibrations' part is by the harmonic theory of Allen and Feldman, in r²SCAN without spin, by our plane-wave PAW DFT code. That relaxed the atoms of cells 1 and 2 again, and found the force constants by perturbation theory, at 500 eV and Γ with the levels smeared by 0.2 eV. They were interpolated to 4×4×4 wavevectors, and the theory's delta function was given a standard deviation of 0.42 to 0.43 meV. The structure is frozen at every temperature. Anharmonicity and the long free paths of sound waves are left out.", "known_error": "It failed our check on 17 totals from laboratories, with a root-mean-square error of the logarithm of 44%, against 42% for a guess from one resistivity for all. Without one paper's three Fe–Sn films, whose values are indirect, those are 27 and 39%. By a split made afterwards, the seven non-magnetic ones, all bulk glasses of Zr or Pd, give 9 and 15%, but are too few to judge by. The electrons' part has the resistivity's error. In five non-magnetic glasses the vibrations' part was 0.4 to 0.8 of what the measured total leaves after the Wiedemann–Franz law. Only room temperature was compared.", "cautions": ["Some of these results are doubtful; see the notes after them."], "total_at_300_k_w_per_m_k": 4.38, "electrons_part_at_300_k_w_per_m_k": 3.88, "their_lorenz_number_v2_per_k2": 2.45e-08, "vibrations_part_at_300_k_w_per_m_k": 0.51, "total_by_temperature_w_per_m_k": {"100 K": 1.72, "150 K": 2.41, "200 K": 3.08, "250 K": 3.73, "300 K": 4.38, "400 K": 5.68, "500 K": 6.99, "600 K": 8.3}, "notes_on_the_results": {"cautions": ["In cells 1 and 2, some interpolated modes away from Γ are imaginary, and are left out."]}}, "thermopower": {"method": "The same Kubo–Greenwood sums, in r²SCAN without spin, by our plane-wave PAW DFT code.", "known_error": "It isn't converged in the mesh or the broadening, and halving or doubling that flipped its sign in about a third of 270 alloys. In three papers' nine glasses, eight of them based on Ca or Ga, its sign was right, and its root-mean-square error was 4 µV/K, against 6 for guessing zero. It didn't follow their changes with composition.", "at_300_k_microvolt_per_k": -1.4, "its_standard_error_over_the_cells": 1.0, "at_other_broadenings_microvolt_per_k": {"0.05 eV": -1.5, "0.2 eV": -1.8}}, "density_of_states": {"method": "Our sums over the same levels, in r²SCAN without spin, by our plane-wave PAW DFT code, each broadened by exp(−x²/s²) with s = 0.15 eV, and counting both spins.", "known_error": "It wasn't checked against measurements. A measured Sommerfeld coefficient is larger than the bare one, by the electrons' coupling to vibrations and spins.", "at_the_fermi_level_per_ev_and_atom": 0.77, "bare_sommerfeld_coefficient_mj_per_k2_and_mole_of_atoms": 1.8, "by_depth_below_the_fermi_level_per_ev_and_atom": {"0.5 eV": 0.76, "1 eV": 1.56, "1.5 eV": 2.45, "2 eV": 2.76, "2.5 eV": 2.34, "3 eV": 1.37, "3.5 eV": 0.49, "4 eV": 0.3, "4.5 eV": 0.22, "5 eV": 0.18, "5.5 eV": 0.12, "6 eV": 0.08, "6.5 eV": 0.04, "7 eV": 0.0, "7.5 eV": 0.0, "8 eV": 0.0}}, "thermodynamics": {"method": "Our harmonic sums over the modes of cells 1 and 2, in r²SCAN without spin, by our plane-wave PAW DFT code, at constant volume and with no part for electrons or spins.", "known_error": "They weren't checked against measurements. They leave out anharmonicity, expansion, the glass transition and the configurational entropy.", "heat_capacity_j_per_g_k": {"100 K": 0.252, "150 K": 0.294, "200 K": 0.312, "250 K": 0.321, "300 K": 0.326, "400 K": 0.331, "500 K": 0.333, "600 K": 0.335}, "vibrational_entropy_at_300_k_j_per_k_and_mole_of_atoms": 40.0, "zero_point_energy_mev_per_atom": 23.9}, "run_times": ["r²SCAN ground state and Kubo–Greenwood sums in our DFT code, 6 runs (100 atoms): 378 to 467 s each on 16 vCPUs (AMD EPYC).", "r²SCAN relaxation, perturbation theory and Allen–Feldman sums in our DFT code, 2 runs (100 atoms): 4,116 to 4,249 s each on 16 vCPUs (AMD EPYC)."]}